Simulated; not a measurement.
{"series": "dissociative adsorption, as the crystal changes (reaction: In(CH₃)₃(g) → In(CH₃)₂* + CH₃*; face: (001)-β2(2×4); cover of the other sites: none; at the two atoms of one dimer (bare As and bare As))", "what_changes": "the crystal", "about": "These values are gathered from the members' own records, and the series may have further members that aren't given here. A pair of members is compared in the methods that have both. The methods disagree on it if two put it in opposite orders, each by more than any stated margin, and it's otherwise too close to tell if one is within that margin. Signs are counted likewise. A percentage is null where the mean size is within the margin. Agreement between methods doesn't show that they're right.", "quantities": [{"quantity": "the barrier from the lowest earlier minimum on the surface to the saddle, in eV", "methods_and_checks": ["Plane-wave PAW DFT on slabs in the DFT code, with no zero-point terms. A learned potential proposed the structures, r²SCAN+rVV10 converged them, and any other method is a single point on those. This sort of step missed our check against measurements. Against 3 measured activation energies of hydrides' and HCl's sticking on Si(001) and Ge(001), with zero-point terms added and the lowest of our mechanisms for each, r²SCAN+rVV10 was off by 0.33 eV on average (98% of their mean size), and too low in each. On the same structures the error was 0.26 eV (77%) in HSE06-D3(BJ), 0.21 eV (62%) in rev-vdW-DF2, 0.19 eV (57%) in RPBE. An apparent activation energy of sticking is only a rough measure of the saddle's energy from the gas. RPBE has no dispersion term, so can put a state that dispersion binds, as it does a large adsorbed molecule, far too high. The methods' agreement is therefore also counted without it."], "members": [{"member": "GaAs", "r²SCAN+rVV10": 1.14, "HSE06-D3(BJ)": 1.25, "rev-vdW-DF2": 1.12, "RPBE": 1.22}, {"member": "InAs", "note": "Its own record lists a doubt.", "r²SCAN+rVV10": 1.06, "HSE06-D3(BJ)": 1.15, "rev-vdW-DF2": 1.01, "RPBE": 1.08}], "agreement": {"margin": 0.03, "all methods but RPBE": {"on_each_member's_sign": {"agree": 2, "disagree": 0}, "on_each_pair's_order": {"agree": 1, "disagree": 0}}, "all methods": {"on_each_member's_sign": {"agree": 2, "disagree": 0}, "on_each_pair's_order": {"agree": 1, "disagree": 0}}, "HSE06-D3(BJ) against r²SCAN+rVV10": {"on_each_member's_sign": {"agree": 2, "disagree": 0}, "on_each_pair's_order": {"agree": 1, "disagree": 0}, "mean_difference": 0.1, "mean_absolute_difference_as_percent_of_the_mean_size": 9.1, "mean_absolute_difference_in_changes_between_members_as_percent_of_their_mean_size": 25.0}, "rev-vdW-DF2 against r²SCAN+rVV10": {"on_each_member's_sign": {"agree": 2, "disagree": 0}, "on_each_pair's_order": {"agree": 1, "disagree": 0}, "mean_difference": -0.035, "mean_absolute_difference_as_percent_of_the_mean_size": 3.2, "mean_absolute_difference_in_changes_between_members_as_percent_of_their_mean_size": 37.5}, "RPBE against r²SCAN+rVV10": {"on_each_member's_sign": {"agree": 2, "disagree": 0}, "on_each_pair's_order": {"agree": 1, "disagree": 0}, "mean_difference": 0.05, "mean_absolute_difference_as_percent_of_the_mean_size": 4.5, "mean_absolute_difference_in_changes_between_members_as_percent_of_their_mean_size": 75.0}}}, {"quantity": "the largest rise on the whole way from the reactants to the products, any desorption included, in eV", "methods_and_checks": ["Plane-wave PAW DFT on slabs in the DFT code, with no zero-point terms. A learned potential proposed the structures, r²SCAN+rVV10 converged them, and any other method is a single point on those. This sort of step missed our check against measurements. Against 3 measured activation energies of hydrides' and HCl's sticking on Si(001) and Ge(001), with zero-point terms added and the lowest of our mechanisms for each, r²SCAN+rVV10 was off by 0.33 eV on average (98% of their mean size), and too low in each. On the same structures the error was 0.26 eV (77%) in HSE06-D3(BJ), 0.21 eV (62%) in rev-vdW-DF2, 0.19 eV (57%) in RPBE. An apparent activation energy of sticking is only a rough measure of the saddle's energy from the gas. RPBE has no dispersion term, so can put a state that dispersion binds, as it does a large adsorbed molecule, far too high. The methods' agreement is therefore also counted without it."], "members": [{"member": "GaAs", "r²SCAN+rVV10": 1.14, "HSE06-D3(BJ)": 1.25, "rev-vdW-DF2": 1.12, "RPBE": 1.42}, {"member": "InAs", "note": "Its own record lists a doubt.", "r²SCAN+rVV10": 1.06, "HSE06-D3(BJ)": 1.15, "rev-vdW-DF2": 1.01, "RPBE": 1.21}], "agreement": {"margin": 0.03, "all methods but RPBE": {"on_each_member's_sign": {"agree": 2, "disagree": 0}, "on_each_pair's_order": {"agree": 1, "disagree": 0}}, "all methods": {"on_each_member's_sign": {"agree": 2, "disagree": 0}, "on_each_pair's_order": {"agree": 1, "disagree": 0}}, "HSE06-D3(BJ) against r²SCAN+rVV10": {"on_each_member's_sign": {"agree": 2, "disagree": 0}, "on_each_pair's_order": {"agree": 1, "disagree": 0}, "mean_difference": 0.1, "mean_absolute_difference_as_percent_of_the_mean_size": 9.1, "mean_absolute_difference_in_changes_between_members_as_percent_of_their_mean_size": 25.0}, "rev-vdW-DF2 against r²SCAN+rVV10": {"on_each_member's_sign": {"agree": 2, "disagree": 0}, "on_each_pair's_order": {"agree": 1, "disagree": 0}, "mean_difference": -0.035, "mean_absolute_difference_as_percent_of_the_mean_size": 3.2, "mean_absolute_difference_in_changes_between_members_as_percent_of_their_mean_size": 37.5}, "RPBE against r²SCAN+rVV10": {"on_each_member's_sign": {"agree": 2, "disagree": 0}, "on_each_pair's_order": {"agree": 1, "disagree": 0}, "mean_difference": 0.215, "mean_absolute_difference_as_percent_of_the_mean_size": 19.5, "mean_absolute_difference_in_changes_between_members_as_percent_of_their_mean_size": 162.5}}}, {"quantity": "the saddle's energy from the gas, in eV", "methods_and_checks": ["Plane-wave PAW DFT on slabs in the DFT code, with no zero-point terms. A learned potential proposed the structures, r²SCAN+rVV10 converged them, and any other method is a single point on those. This sort of step missed our check against measurements. Against 3 measured activation energies of hydrides' and HCl's sticking on Si(001) and Ge(001), with zero-point terms added and the lowest of our mechanisms for each, r²SCAN+rVV10 was off by 0.33 eV on average (98% of their mean size), and too low in each. On the same structures the error was 0.26 eV (77%) in HSE06-D3(BJ), 0.21 eV (62%) in rev-vdW-DF2, 0.19 eV (57%) in RPBE. An apparent activation energy of sticking is only a rough measure of the saddle's energy from the gas. RPBE has no dispersion term, so can put a state that dispersion binds, as it does a large adsorbed molecule, far too high. The methods' agreement is therefore also counted without it."], "members": [{"member": "GaAs", "r²SCAN+rVV10": 0.43, "HSE06-D3(BJ)": 0.39, "rev-vdW-DF2": 0.54, "RPBE": 1.42}, {"member": "InAs", "note": "Its own record lists a doubt.", "r²SCAN+rVV10": 0.29, "HSE06-D3(BJ)": 0.24, "rev-vdW-DF2": 0.39, "RPBE": 1.21}], "agreement": {"margin": 0.03, "all methods but RPBE": {"on_each_member's_sign": {"agree": 2, "disagree": 0}, "on_each_pair's_order": {"agree": 1, "disagree": 0}}, "all methods": {"on_each_member's_sign": {"agree": 2, "disagree": 0}, "on_each_pair's_order": {"agree": 1, "disagree": 0}}, "HSE06-D3(BJ) against r²SCAN+rVV10": {"on_each_member's_sign": {"agree": 2, "disagree": 0}, "on_each_pair's_order": {"agree": 1, "disagree": 0}, "mean_difference": -0.045, "mean_absolute_difference_as_percent_of_the_mean_size": 12.5, "mean_absolute_difference_in_changes_between_members_as_percent_of_their_mean_size": 7.1}, "rev-vdW-DF2 against r²SCAN+rVV10": {"on_each_member's_sign": {"agree": 2, "disagree": 0}, "on_each_pair's_order": {"agree": 1, "disagree": 0}, "mean_difference": 0.105, "mean_absolute_difference_as_percent_of_the_mean_size": 29.2, "mean_absolute_difference_in_changes_between_members_as_percent_of_their_mean_size": 7.1}, "RPBE against r²SCAN+rVV10": {"on_each_member's_sign": {"agree": 2, "disagree": 0}, "on_each_pair's_order": {"agree": 1, "disagree": 0}, "mean_difference": 0.955, "mean_absolute_difference_as_percent_of_the_mean_size": 265.3, "mean_absolute_difference_in_changes_between_members_as_percent_of_their_mean_size": 50.0}}}, {"quantity": "the adsorption energy, in eV", "methods_and_checks": ["Plane-wave PAW DFT on slabs in the DFT code, with no zero-point terms. A learned potential proposed the structures, r²SCAN+rVV10 converged them, and any other method is a single point on those. This sort of step missed our check against measurements. Against 3 measured activation energies of hydrides' and HCl's sticking on Si(001) and Ge(001), with zero-point terms added and the lowest of our mechanisms for each, r²SCAN+rVV10 was off by 0.33 eV on average (98% of their mean size), and too low in each. On the same structures the error was 0.26 eV (77%) in HSE06-D3(BJ), 0.21 eV (62%) in rev-vdW-DF2, 0.19 eV (57%) in RPBE. An apparent activation energy of sticking is only a rough measure of the saddle's energy from the gas. RPBE has no dispersion term, so can put a state that dispersion binds, as it does a large adsorbed molecule, far too high. The methods' agreement is therefore also counted without it."], "members": [{"member": "GaAs", "r²SCAN+rVV10": -0.71, "HSE06-D3(BJ)": -0.86, "rev-vdW-DF2": -0.58, "RPBE": 0.21}, {"member": "InAs", "note": "Its own record lists a doubt.", "r²SCAN+rVV10": -0.78, "HSE06-D3(BJ)": -0.91, "rev-vdW-DF2": -0.62, "RPBE": 0.14}], "agreement": {"margin": 0.03, "all methods but RPBE": {"on_each_member's_sign": {"agree": 2, "disagree": 0}, "on_each_pair's_order": {"agree": 1, "disagree": 0}}, "all methods": {"on_each_member's_sign": {"agree": 0, "disagree": 2}, "on_each_pair's_order": {"agree": 1, "disagree": 0}}, "HSE06-D3(BJ) against r²SCAN+rVV10": {"on_each_member's_sign": {"agree": 2, "disagree": 0}, "on_each_pair's_order": {"agree": 1, "disagree": 0}, "mean_difference": -0.14, "mean_absolute_difference_as_percent_of_the_mean_size": 18.8, "mean_absolute_difference_in_changes_between_members_as_percent_of_their_mean_size": 28.6}, "rev-vdW-DF2 against r²SCAN+rVV10": {"on_each_member's_sign": {"agree": 2, "disagree": 0}, "on_each_pair's_order": {"agree": 1, "disagree": 0}, "mean_difference": 0.145, "mean_absolute_difference_as_percent_of_the_mean_size": 19.5, "mean_absolute_difference_in_changes_between_members_as_percent_of_their_mean_size": 42.9}, "RPBE against r²SCAN+rVV10": {"on_each_member's_sign": {"agree": 0, "disagree": 2}, "on_each_pair's_order": {"agree": 1, "disagree": 0}, "mean_difference": 0.92, "mean_absolute_difference_as_percent_of_the_mean_size": 123.5, "mean_absolute_difference_in_changes_between_members_as_percent_of_their_mean_size": 0.0}}}, {"quantity": "the reaction energy, in eV", "methods_and_checks": ["Plane-wave PAW DFT on slabs in the DFT code, with no zero-point terms. A learned potential proposed the structures, r²SCAN+rVV10 converged them, and any other method is a single point on those. This sort of step missed our check against measurements. Against 3 measured activation energies of hydrides' and HCl's sticking on Si(001) and Ge(001), with zero-point terms added and the lowest of our mechanisms for each, r²SCAN+rVV10 was off by 0.33 eV on average (98% of their mean size), and too low in each. On the same structures the error was 0.26 eV (77%) in HSE06-D3(BJ), 0.21 eV (62%) in rev-vdW-DF2, 0.19 eV (57%) in RPBE. An apparent activation energy of sticking is only a rough measure of the saddle's energy from the gas. RPBE has no dispersion term, so can put a state that dispersion binds, as it does a large adsorbed molecule, far too high. The methods' agreement is therefore also counted without it."], "members": [{"member": "GaAs", "r²SCAN+rVV10": -1.55, "HSE06-D3(BJ)": -1.75, "rev-vdW-DF2": -1.24, "RPBE": -0.37}, {"member": "InAs", "note": "Its own record lists a doubt.", "r²SCAN+rVV10": -1.64, "HSE06-D3(BJ)": -1.84, "rev-vdW-DF2": -1.33, "RPBE": -0.57}], "agreement": {"margin": 0.03, "all methods but RPBE": {"on_each_member's_sign": {"agree": 2, "disagree": 0}, "on_each_pair's_order": {"agree": 1, "disagree": 0}}, "all methods": {"on_each_member's_sign": {"agree": 2, "disagree": 0}, "on_each_pair's_order": {"agree": 1, "disagree": 0}}, "HSE06-D3(BJ) against r²SCAN+rVV10": {"on_each_member's_sign": {"agree": 2, "disagree": 0}, "on_each_pair's_order": {"agree": 1, "disagree": 0}, "mean_difference": -0.2, "mean_absolute_difference_as_percent_of_the_mean_size": 12.5, "mean_absolute_difference_in_changes_between_members_as_percent_of_their_mean_size": 0.0}, "rev-vdW-DF2 against r²SCAN+rVV10": {"on_each_member's_sign": {"agree": 2, "disagree": 0}, "on_each_pair's_order": {"agree": 1, "disagree": 0}, "mean_difference": 0.31, "mean_absolute_difference_as_percent_of_the_mean_size": 19.4, "mean_absolute_difference_in_changes_between_members_as_percent_of_their_mean_size": 0.0}, "RPBE against r²SCAN+rVV10": {"on_each_member's_sign": {"agree": 2, "disagree": 0}, "on_each_pair's_order": {"agree": 1, "disagree": 0}, "mean_difference": 1.12, "mean_absolute_difference_as_percent_of_the_mean_size": 70.5, "mean_absolute_difference_in_changes_between_members_as_percent_of_their_mean_size": 122.2}}}]}